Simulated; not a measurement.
{"formula": "Tl3WF6", "space_group": "C2/m", "property": "refractive index and optical absorption", "method": {"name": "r²SCAN+U by independent particles, moved to HSE06's gap, without excitons, local fields, phonons or spin–orbit coupling", "program": "dft", "known_error": "We have no test on magnets, and in our tests on 54 other crystals with direct gaps over 1.2 eV, it missed the refractive index measured below the gap by 3% on average."}, "notes": ["In a magnet one shift for all transitions is crude, and those within an ion's own shell, which colour many such crystals, are missing. With Tl, spin–orbit coupling could lower the edge by anything from almost nothing to about 1.2 eV, and no value from this spectrum is corrected for that. If p, d or f levels of Tl and W form a band edge, spin–orbit coupling mixes them, which can brighten a weak or forbidden transition, though not one that parity forbids, and can shrink the spread between polarisations.", "Spin–orbit coupling, which is left out, may change the gap and this spectrum.", "The onsets share the error of HSE06's gap. In our one test on a magnet of a 4d or 5d metal HSE06's gap was about 2 eV wider than the measured one, and in 44 magnetic insulators of 3d metals it missed by 0.7 eV on average.", "Coordinates of k are in the reciprocal axes of the conventional cell.", "The remaining notes are on the crystal's structure and ground state.", "The gap in r²SCAN+U may be too narrow, but a U on Mo or W can also open a gap in a crystal that is really a metal.", "The magnetic orders were compared without spin–orbit coupling, which is strong on W, and can change which is lowest.", "r²SCAN+U can choose the wrong magnetic order, or give one to a crystal that really has none."], "caution": "Some of these results are doubtful; see the notes after them.", "values": {"refractive_index_at_long_wavelengths": 1.91, "electronic_permittivity": 3.63, "refractive_index_at_589_nm": 1.98, "refractive_index_at_589_nm_by_polarisation": {"perpendicular to the ab plane": 1.94, "along b": 1.99, "along a": 2.01}, "birefringence_at_long_wavelengths": 0.038, "birefringence_at_589_nm": 0.073, "abbe_number": null, "onset_of_direct_absorption_at_1_per_μm_eV": 2.13, "onset_above_band_gap_eV": 0.71, "onset_of_direct_absorption_at_10_per_μm_eV": 4.43, "direct_absorption_at_589_nm_per_μm": 0.98, "efficiency_of_an_ideal_solar_cell_0.5_μm_thick_by_direct_absorption_percent": 15.1}, "structure": {"cell": {"a": 10.854, "b": 6.131, "c": 6.82, "beta": 122.01}, "sites": [["Tl", "2a", 0, 0, 0], ["Tl", "4i", 0.2411, 0, 0.7274], ["W", "2d", 0, 0.5, 0.5], ["F", "4i", 0.295, 0, 0.2008], ["F", "8j", 0.0757, 0.2673, 0.3663]], "relaxed_in": "r²SCAN+U (U = 3 eV on W)", "starting_structure": "a calculated one from the Alexandria database"}, "ground_state": {"method": "r²SCAN+U", "program": "dft", "energy_above_hull_meV_per_atom": 26, "magnetic_order": "ferromagnetic", "kind_of_order_is_decided_in_this_method": false}, "notes_on_the_results": {"notes": ["Every transition is moved down by 0.30 eV, which makes the least direct gap 1.46 eV, as in HSE06. The band gap in HSE06 is 1.42 eV, and without phonons nothing is absorbed between the two.", "The transition across r²SCAN+U's least direct gap, at a point near k = (0.75, 0.28, 0.22), is weak: its Kane energy 2|p|²/m is 0.02 eV, as a mean over polarisations. The first transition at that point whose mean Kane energy is 1 eV or more lies 2.94 eV higher.", "Direct absorption that is under 1 per μm, but can still matter in a thick piece, begins at the least direct gap of 1.46 eV.", "Some polarisation reaches 1 per μm at 1.91 eV, and at 2.54 eV all of them do, a spread of 0.64 eV. The first polarisation lies at 3° from a and the last at 46° from c, 72° apart.", "Up to 8 eV, the mean ε₂, smoothed by 0.1 eV, has peaks of 0.28 at 2.7 eV and 4.6 at 5.3 eV.", "Light of 589 nm lies above the direct gap, so the index there is the real part of a complex one, which we haven't tested and which can change fast with the wavelength. The mean index rises by 0.0310 from 656 to 486 nm, for an Abbe number of 31.6, which doesn't count, since the crystal absorbs at or near those wavelengths.", "Sunlight (AM1.5G) offers 31.9 mA/cm² above the band gap of 1.42 eV, of which a film 500 nm thick on a mirror, with no reflection at its front, absorbs 14.9. With only the radiative loss of a perfect absorber with that gap, a film's efficiency would be 15.1%.", "The remaining notes are on the crystal's structure and ground state.", "The lowest calculated mixture of competing phases rests on the fitted energy of W, with which that metal's compounds are usually off by 0.1 eV for each of its atoms, and seldom by over 0.3. Alloys and other metal-rich compounds of W are left out in r²SCAN+U, and one of them might lower the mixture.", "The magnetic order is undecided, since the lowest states are too close to rank with confidence.", "The gap depends on the order: in r²SCAN+U and on the same k-points, another state, with opposed spins and no net moment, has a gap that is 0.15 eV wider."]}, "run_times": {"this_property": ["HSE06 single point with band energies (10 atoms, 36 k-points, bands at 4 k-points, spin-polarised): 26 s on 16 vCPUs (Intel Xeon).", "PBEsol+U single point (10 atoms, 16 k-points, spin-polarised): 6 s on 4 vCPUs (Intel Xeon).", "HSE06 single point (10 atoms, 36 k-points, spin-polarised): 21 s on 16 vCPUs (Intel Xeon).", "r²SCAN+U single point with independent-particle optics (10 atoms, 216 k-points, 108-point k-mesh for the optics, 92 bands, k·p interpolation between the k-points, spin-polarised): 22 s on 16 vCPUs (AMD EPYC).", "r²SCAN+U single point with independent-particle optics (10 atoms, 216 k-points, 1 k-point for the optics, 22 empty bands, spin-polarised): 14 s on 16 vCPUs (AMD EPYC).", "Together these used 23 vCPU-minutes."]}}